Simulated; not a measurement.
{"formula": "YF3", "space_group": "P-3c1", "property": "point defect", "of": {"defect": "Ca on Y's site"}, "method": {"name": "DD-RSH-CAM supercell at one k-point, with the atoms held where r²SCAN left them after a search in PBEsol, and corrected for its size", "program": "VASP 6.6.1, with our DFT code for the band gap and the permittivities, and pydefect 0.10.1 for the correction", "known_error": "Four deep acceptors' levels were 0.4 to 1.2 eV deeper than measured."}, "notes": ["Charges from +1 to −1 were calculated, in a supercell of 72 atoms whose images lie 9.7 Å apart. There, at one mean-value k-point, away from Γ, VASP relaxed eight defect structures with PBEsol, and then, with r²SCAN, the best at each charge that the defect held. A relaxation stops, often at its first step in the second functional, once it is predicted to gain under 4 meV more in the first or 8 meV in the second, and that gain is counted. One that runs out of steps may have up to 50 meV left. The size correction (after Kumagai and Oba) uses a static permittivity of 12.5 to 14.4 by axis.", "Only the nearest neighbours are listed, so longer bonds may be left out.", "In our tests on seven alkali halides, DD-RSH-CAM's gap was within 0.45 eV of the measured one in five, and 0.8 and 1.3 eV too wide in the two fluorides. So this gap may be too wide, and levels may lie nearer one edge or both than is given.", "The remaining notes are on the crystal's structure and ground state.", "A real form can lie above another if it is made at high pressure or temperature. DFT can also misrank two forms, as r²SCAN puts rutile above anatase, and hcp Co above bcc.", "The gap of a halide in r²SCAN is typically 25 to 35% too narrow, by our tests."], "structure": {"cell": {"a": 6.765, "c": 6.95}, "sites": [["Y", "6f", 0.3458, 0, 0.25], ["F", "2a", 0, 0, 0.25], ["F", "4d", "1/3", "2/3", 0.1822], ["F", "12g", 0.0675, 0.3742, 0.9211]], "relaxed_in": "r²SCAN", "starting_structure": "a calculated one from the Materials Project"}, "values": {"host_band_gap_eV": 13.44, "stable_charges": [0, -1], "further_charges_may_be_stable": true, "transition_levels": [{"charges": "0/-1", "above_valence_band_eV": 3.12, "below_conduction_band_eV": 10.32}]}, "ground_state": {"method": "r²SCAN", "program": "our DFT code", "energy_above_hull_meV_per_atom": 27, "magnetic_order": "none"}, "notes_on_the_results": {"notes": ["VASP then ran DD-RSH-CAM on two of the defect's structures and on the perfect cell, with the atoms held. Those are the states that were stable in r²SCAN or might become so, and the hybrid hasn't tested any other charge. The valence-band top is the perfect cell's highest level, moved by r²SCAN's step from its k-point to the true top, and the gap of 13.4 eV is DD-RSH-CAM's by our DFT code. DD-RSH-CAM's share of exact exchange falls from 100% at short range to 38% at long range, which is the inverse of the crystal's electronic permittivity, and is half way between at 0.3 Å.", "As the Fermi level rises through the gap, the defect's charge goes from 0 to −1. (0/−1) lies 3.12 eV above the valence-band top and 10.32 eV below the conduction-band bottom. No positive state was found to be stable in the gap (but no starting structure put a second hole into the first one's distortion).", "Counting from the valence-band top, the study from r²SCAN's energies, in HSE06's gap of 10.0 eV, has (0/−1) at 2.07 eV. That puts (0/−1) 7.95 eV below HSE06's conduction-band bottom. That study's energy at a charge of 0 isn't plain r²SCAN's, whose self-interaction tends to spread a carrier. The trapped hole's energy is taken from its orbital, as calculated in the same structure without that carrier.", "At a charge of −1, it has 9 F at 2.30 to 2.62 Å, where Y had 9 F at 2.26 to 2.47 Å. At a charge of 0, with one unpaired electron and 94% of the atoms' spin on two F, it has 9 F at 2.32 to 2.80 Å, where Y had 9 F at 2.26 to 2.47 Å.", "With self-interaction taken out, the study in r²SCAN traps a hole 2.07 eV from the valence-band top, at a charge of 0. Methods can differ by half an eV or more on such a carrier, even on one structure.", "The remaining notes are on the crystal's structure and ground state.", "The crystal lies 27 meV per atom above another structure of this formula, a measured one (COD 4124705) in space group Pnma."]}, "run_times": {"this_property": ["Our DFT code, r²SCAN DFPT permittivity and Born charges with their ground state (24 atoms, 48 k-points, further k-points of its own for the field's response): 10 s on 16 vCPUs (AMD EPYC).", "Our DFT code, RPA@r²SCAN dielectric matrix at one q-point with its ground state (24 atoms, 9 k-points, 1,149 empty bands, 150 eV screening cutoff): 32 s on 16 vCPUs (AMD EPYC).", "Our DFT code, DD-RSH-CAM single point (24 atoms, 18 k-points): 28 s on 16 vCPUs (AMD EPYC).", "Our DFT code, r²SCAN single point (24 atoms, 48 k-points): 8 s on 4 vCPUs (Intel Xeon 6975P-C).", "Our DFT code, HSE06 single point (24 atoms, 18 k-points): 24 s on 16 vCPUs (AMD EPYC).", "Our DFT code, r²SCAN single point with band energies (24 atoms, 5×5×5 k-mesh, bands at 4 k-points): 8 s on 4 vCPUs (AMD EPYC 9R45).", "Our DFT code, r²SCAN DFPT Γ-point phonons, permittivity and Born charges with their ground state (24 atoms, 48 k-points, further k-points of its own for the field's response): 49 s on 16 vCPUs (AMD EPYC).", "pydefect, finite-size charge corrections, 18 runs: 2 to 4 s each on 4 vCPUs (AMD EPYC), summing to 52 s.", "Its runs, timed or not, include those on the perfect crystal, and the semilocal search for the defect's structures."]}}